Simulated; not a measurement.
{"formula": "La2Ni3AgSb4", "space_group": "P-4m2", "property": "optical response and colour of a metal", "method": {"name": "r²SCAN", "program": "dft", "known_error": "In our tests on 21 metals, its reflectance near 633 nm missed the measured one by 4 percentage points in the median, but by 19 to 28 in copper, TiN and AuAl₂, and in an earlier test by 38 in VN."}, "notes": ["The spectrum is that of independent particles, without local fields or spin–orbit coupling. The free electrons' damping isn't calculated, but taken as 0.1 eV. The transitions between bands are smeared by 0.1 eV, and their lifetimes, which would smooth peaks and dips, are left out.", "A reflectance is a flat surface's at normal incidence, and the colour is that of its mirror reflection in daylight. They and ε are means over polarisations. The film is free-standing and has that mean ε, and the sunlight is AM1.5G. The sphere is far smaller than the wavelength, and a value for a range is a mean over photon energy.", "r²SCAN misplaces the f levels of La, so the transitions from or to them are unreliable.", "The lowest plasmon is taken as the first energy at which ε₁ rises through zero with an ε₂ under 2, or under 5 if that zero is sharp. The strongest peak of energy loss can lie far higher. Over 8 eV ε₁ often grazes zero, so the plasmon can be many eV wide, and another zero could have counted. Its energy hasn't been tested against measurement."], "values": {"unscreened_plasma_energy_of_free_electrons_eV": 3.16, "least_unscreened_plasma_energy_over_polarisations_eV": 2.76, "polarisation_of_plasmon_and_onset": "across c", "lowest_plasmon_eV": 14.33, "interband_onset_eV": null, "reflectance_percent": {"450 nm": 44, "550 nm": 49, "633 nm": 52, "650 nm": 52}, "permittivity_at_633_nm": {"ε1": 1.6, "ε2": 19}, "interband_ε2": {"0.5 eV": 58, "0.75 eV": 41, "1 eV": 21, "1.25 eV": 17, "1.5 eV": 20, "2 eV": 18, "3 eV": 12, "5 eV": 8.8}, "colour_CIELAB": {"L*": 76, "a*": 0, "b*": 6, "C*": 6}, "sunlight_absorbed_by_an_opaque_piece_percent": 47, "daylight_through_a_10_nm_film_percent": 28, "width_of_hyperbolic_range_eV": 0.0, "absorption_of_a_small_sphere_in_water_um2_per_um3": {"400 to 700 nm": 16, "700 to 1350 nm": 6.5}, "mean_interband_ε2_from_800_to_2500_nm": 29}, "structure": {"cell": {"a": 4.573, "c": 10.208}, "sites": [["La", "2g", 0, 0.5, 0.2499], ["Ni", "1a", 0, 0, 0], ["Ni", "2g", 0, 0.5, 0.6126], ["Ag", "1b", 0.5, 0.5, 0], ["Sb", "1c", 0.5, 0.5, 0.5], ["Sb", "1d", 0, 0, 0.5], ["Sb", "2g", 0, 0.5, 0.859]], "relaxed_in": "r²SCAN", "starting_structure": "a calculated one from the Alexandria database"}, "ground_state": {"method": "r²SCAN", "program": "dft", "energy_above_hull_meV_per_atom": 44, "magnetic_order": "none"}, "notes_on_the_results": {"notes": ["The free electrons' plasma energy is 3.16 eV (3.3 across c and 2.8 along c). The plasmon is given for light polarised across c, where the crystal conducts best. That polarisation's ε₁ first rises through zero at 1.22 eV, but with an ε₂ of 19 that is too damped to count as a plasmon. The lowest zero that is sharp, or has little loss, is the plasmon at 14.33 eV.", "For light polarised across c, the ε₂ of the transitions between bands is already over 1 at 0.3 eV, the lowest energy that is looked at, so no onset is given. A clear window, in which it stays under 1 just above the plasmon, is looked for only where the plasmon lies under 5 eV.", "At 633 nm, by axis, ε is −0.70 + 19i across c and 6.1 + 18i along c. Depending on the polarisation, it reflects 54% across c and 48% along c, a contrast of 6 points.", "The absorption of a small sphere of it in water has no strong, clear peak between 0.5 and 5 eV, but rises to 55 μm² per μm³ by 5 eV. The sphere's plasmon needs ε₁ near −3.5 and a small ε₂.", "From 3.96 eV to 5.02 eV, ε₁ is negative for one polarisation and positive for another, and that is the widest of several such stretches. But to count as hyperbolic it has to be larger in size than ε₂ in both, and no such range is 0.05 eV wide. Within that stretch it comes nearest at 4.52 eV, where ε is −1.7 + 10i across c and 1.0 + 8.3i along c."]}, "run_times": {"this_property": ["r²SCAN single point with independent-particle optics (10 atoms, 294 k-points, 147-point k-mesh for the optics, 178 bands, k·p interpolation between the k-points): 87 s on 4 vCPUs (AMD EPYC)."]}}